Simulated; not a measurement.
{"formula": "BaIr4In12", "space_group": "Im-3m", "property": "relaxed structure and formation energy", "method": {"name": "r²SCAN", "program": "dft", "known_error": "On alloys and other crystals with few anions or none in our tests, it missed measured formation enthalpies by 0.05 eV per atom and volumes by 1.5% on average. Its competing phases and elements may have used any of our builds. Put on one zero, their energies agreed within 0.13 meV per atom in nine of ten, but about one magnetic run in fifty ended in another state."}, "notes": ["A learned potential took the relaxation's first steps, and DFT finished it. No distortion of lower symmetry was looked for, except any that an order of spins or orbitals brings, so the crystal may be unstable against one.", "The values with spin–orbit coupling rest on a further run, with no atom moved. All the others leave it out.", "The hull is built from a list of measured and predicted phases of these elements, in the same method. Most of those were relaxed by a learned potential and then loosely by DFT, which in a few left the potential's cell as it was.", "In our tests the cohesive energies of 22 transition metals missed by 0.4 eV per atom on average, and a compound carries its elements' errors in proportion.", "The states at the Fermi level are averaged over about 0.1 eV.", "The formation energy is relative to bcc Ba, fcc Ir and tetragonal In.", "Our list of phases has no other structure of this formula, so none was compared."], "structure": {"cell": {"a": 10.289}, "sites": [["Ba", "2a", 0, 0, 0], ["Ir", "8c", 0.25, 0.25, 0.25], ["In", "24h", 0, 0.2597, 0.2597]], "relaxed_in": "r²SCAN", "before_relaxation": {"source": "a calculated one from the Alexandria database", "space_group": "Im-3m", "cell": {"a": 10.384}, "sites": [["Ba", "2a", 0, 0, 0], ["Ir", "8c", 0.25, 0.25, 0.25], ["In", "24h", 0, 0.2586, 0.2586]]}}, "values": {"formation_energy_eV_per_atom": -0.26, "energy_above_hull_meV_per_atom": 102, "cohesive_energy_eV_per_atom": 3.75, "band_gap_eV": 0.0, "states_at_fermi_level_per_eV_per_atom": 0.49, "unenhanced_sommerfeld_coefficient_mJ_per_K2_per_mol_of_atoms": 1.16, "density_g_per_cm3": 6.96, "volume_Å3_per_atom": 32.04, "magnetic_order": "none", "formation_energy_with_spin_orbit_eV_per_atom": -0.261, "band_gap_with_spin_orbit_eV": 0.0, "states_at_fermi_level_with_spin_orbit_per_eV_per_atom": 0.5, "dimensions_of_bonding": 3, "is_polar": false, "nearest_neighbours_Å": {"Ir–In": 2.58, "Ba–In": 3.78}, "neighbours": {"Ba": "12 In at 3.78 Å [cuboctahedron]", "Ir": "6 In at 2.58 Å [octahedron, angles 86 to 94°]", "In": "2 Ir at 2.58 Å (174° apart), 8 In (4 at 3.50 and 4 at 3.78 Å) and 1 Ba at 3.78 Å"}, "lowest_mixture_of_other_formulas": [{"formula": "BaIr2In9", "space_group": "P6/mmm", "share_of_atoms": 0.423, "formation_energy_eV_per_atom": -0.395, "structure_is_from": "the Materials Project"}, {"formula": "IrIn2", "space_group": "Fm-3m", "share_of_atoms": 0.353, "formation_energy_eV_per_atom": -0.282, "structure_is_from": "Alexandria"}, {"formula": "Ba2Ir4In13", "space_group": "Cmc2_1", "share_of_atoms": 0.224, "formation_energy_eV_per_atom": -0.427, "structure_is_from": "the Materials Project"}], "energy_above_that_mixture_meV_per_atom": 102}, "notes_on_the_results": {"notes": ["No lower state came from starting with parallel or opposed spins."]}, "run_times": {"relaxation_and_ground_state": ["The learned potential PET-MAD, first guess at the structure, which DFT may not use (17 atoms): 13 s on 4 vCPUs (AMD EPYC).", "r²SCAN single point, 4 runs (17 atoms): from 9 s (4×4×4 k-mesh, light settings) to 21 s (4×4×4 k-mesh, spin-polarised, light settings) on 4 vCPUs (Intel Xeon), summing to 63 s.", "r²SCAN single point, 4 runs: from 13 s to 23 s (both of those: 34 atoms, 32 k-points, spin-polarised, light settings) on 16 vCPUs (Intel Xeon), summing to 73 s.", "r²SCAN relaxation (17 atoms, 5×5×5 k-mesh, 3 steps): 14 s on 16 vCPUs (Intel Xeon).", "r²SCAN single point with band energies (17 atoms, 5×5×5 k-mesh, bands at 29 k-points): 12 s on 16 vCPUs (Intel Xeon).", "r²SCAN single point with density of states (17 atoms, 32 k-points, 256-point k-mesh for the density of states): 20 s on 4 vCPUs (Intel Xeon).", "r²SCAN+SOC single point with density of states (17 atoms, 32 k-points, 256-point k-mesh for the density of states): 16 s on 16 vCPUs (AMD EPYC).", "Together these used 37 vCPU-minutes."]}}